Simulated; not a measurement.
{"material": "amorphous Ti₀.₆Y₀.₄O₁.₈ on monolayer WS₂", "family": "amorphous insulators on monolayer channels", "design": {"channel": "WS2", "host": "Ti", "guest": "Y", "share": 0.4, "nitrogen": 0}, "what": "one periodic stack of amorphous Ti₀.₆Y₀.₄O₁.₈ and monolayer WS₂, with two interfaces", "formula": "Ti24W12Y16H8O76S24", "method": "A stack is periodic, with one perfect trigonal prismatic sheet of 12 formula units between the two faces of a film of the insulator. The film was melted and quenched alone by the learned potential PET-MAD, with every mass set to 25 u, and four hydrogens on each face, which extra anions balance (two H₂O in an oxide). Restraints kept it within 21 Å, the anions apart, and each hydrogen on an anion near its face. That potential, with D3's dispersion, laid the sheet on the film and set the stack's height. Then r²SCAN+rVV10 relaxed its atoms for up to about eight steps at Γ, and r²SCAN at one other k-point lined up the sheet and the film's middle by the potentials at their atoms. The insulator's edges are medians over 6 cells of the glass alone, which PET-MAD quenched and r²SCAN relaxed. They are from PBE0 with 1/ε∞ of exact exchange, in one snapshot of PET-MAD's zero-point and 300 K vibrations. The sheet is cut from the 2H crystal, as r²SCAN+rVV10 relaxes that. Its edges are the free sheet's in HSE06, each moved as spin–orbit coupling moves r²SCAN's. The code is our DFT code, but for the crystal, the spin–orbit shifts and the glass's ε∞, which are VASP's.", "check_against_measurements": {"summary": "This method failed its check, against 20 barriers for holes by photoemission on MoS₂ and WS₂ of one or more layers. A change of insulator was 1.31 eV off (root mean square), where 0.5 was allowed and predicting no change gives 1.28. The values were 1.0 eV off, and the worst, one each of TiO₂ and ZnO, 2.5 eV. Three changes of channel on silica were 0.95 eV off, against 0.57. Six conduction edges by internal photoemission were from 0.4 eV too low to 1.4 eV too high. These figures are from before hydrogen was tethered to the anions in the melt. The channel's gap, which the barrier for electrons subtracts, is unchecked, as are the density, the permittivity and the bonds.", "properties": {}}, "caveats": ["The barriers rest on the dipoles of the film's faces, which the potential and the assumed amount of hydrogen set, and the standard errors leave that out. The potential feels no long-range field, and nothing keeps a film unpolarised. So a stack's barriers are for the film's middle, between faces whose own can differ by 2 eV. An insulator that is grown on a sheet may meet it quite differently, and its screening of the sheet's gap isn't included.", "A stack has a gap if r²SCAN gives it over 0.3 eV at its one k-point. The others are averaged in, and the mean is unsound if they are the majority.", "By our own rule, a cell is partly crystallised if its cations' strongest Bragg peak is over half a perfect crystal's. Glassy ones have 0.15 to 0.4 of it, and some lie between.", "The hybrid's gaps of these glasses can miss those of real films by about 2 eV either way. Silica's is 9.9 eV against a measured 8.9 (Afanas'ev and Stesmans, 2000).", "The quick quench leaves defects in some films, such as molecules of water, or silicon with under four anions."], "this_stack": {"electron_barrier_ev": 0.959, "hole_barrier_ev": 2.036, "r2scan_gap_at_one_k_point_ev": 2.393}, "mean_of_all_stacks": {"electron_barrier_ev": 1.082, "hole_barrier_ev": 1.915, "percent_with_a_gap": 100.0}, "partly_crystallised": false, "strongest_bragg_peak_of_the_cations": 0.268, "closest_pair_across_without_hydrogen": {"atoms": "S–O", "angstrom": 2.99}, "hydrogens_on_no_anion": 0, "oxygens_with_two_or_more_hydrogens": 0, "quench_ps": 14.4, "structure_from_learned_potential": {"lattice_angstrom": [[10.97, 0.0, 0.0], [-5.485, 9.5, 0.0], [0.0, 0.0, 23.014]], "sites_fractional": [["W", 0.1601, 0.6858, 0.0629], ["S", 0.826, 0.3525, 0.9932], ["S", 0.8251, 0.3515, 0.1292], ["W", 0.3253, 0.0186, 0.0624], ["S", 0.995, 0.6851, 0.9947], ["S", 0.991, 0.6852, 0.1295], ["W", 0.158, 0.1845, 0.0612], ["S", 0.8243, 0.85, 0.9927], ["S", 0.8248, 0.8523, 0.1284], ["W", 0.3249, 0.5178, 0.0623], ["S", 0.9922, 0.1857, 0.993], ["S", 0.9905, 0.1838, 0.1288], ["W", 0.4909, 0.8518, 0.0621], ["S", 0.1589, 0.5191, 0.9949], ["S", 0.1577, 0.517, 0.1301], ["W", 0.4904, 0.3505, 0.0621], ["S", 0.1589, 0.0176, 0.9934], ["S", 0.1567, 0.0178, 0.1294], ["W", 0.6577, 0.6842, 0.0615], ["S", 0.3253, 0.3524, 0.9938], ["S", 0.3237, 0.3506, 0.1299], ["W", 0.8253, 0.0184, 0.0603], ["S", 0.49, 0.6854, 0.9946], ["S", 0.4925, 0.6852, 0.1299], ["W", 0.6582, 0.1861, 0.0608], ["S", 0.3254, 0.8527, 0.9952], ["S", 0.3256, 0.8525, 0.1309], ["W", 0.825, 0.5176, 0.0615], ["S", 0.4906, 0.1848, 0.9936], ["S", 0.4926, 0.1853, 0.1299], ["W", 0.992, 0.8516, 0.0611], ["S", 0.6568, 0.5164, 0.9945], ["S", 0.6588, 0.5186, 0.1296], ["W", 0.9912, 0.3509, 0.0615], ["S", 0.6576, 0.0182, 0.9929], ["S", 0.6588, 0.0199, 0.1272], ["Ti", 0.4244, 0.2705, 0.6563], ["O", 0.5922, 0.8231, 0.4454], ["O", 0.4133, 0.6046, 0.6412], ["Y", 0.7386, 0.058, 0.7928], ["Y", 0.15, 0.6571, 0.5798], ["O", 0.7581, 0.0092, 0.2447], ["O", 0.2118, 0.8524, 0.3154], ["O", 0.4024, 0.0627, 0.5079], ["O", 0.3819, 0.6331, 0.747], ["O", 0.9287, 0.6633, 0.6359], ["O", 0.5214, 0.6811, 0.544], ["Ti", 0.3914, 0.7885, 0.6968], ["O", 0.7844, 0.2518, 0.2947], ["O", 0.6596, 0.2071, 0.8003], ["O", 0.8822, 0.0319, 0.7185], ["Ti", 0.8572, 0.131, 0.3037], ["O", 0.9833, 0.9324, 0.6269], ["O", 0.004, 0.228, 0.6439], ["O", 0.9296, 0.8621, 0.8197], ["O", 0.6351, 0.2891, 0.5129], ["Y", 0.928, 0.4452, 0.4359], ["Y", 0.1766, 0.0467, 0.5721], ["O", 0.0541, 0.2751, 0.31], ["O", 0.1571, 0.2835, 0.7474], ["Y", 0.529, 0.8488, 0.3494], ["Ti", 0.3821, 0.4962, 0.5715], ["O", 0.7595, 0.0175, 0.3645], ["O", 0.9104, 0.2145, 0.84], ["O", 0.0472, 0.5748, 0.3553], ["O", 0.279, 0.3333, 0.3873], ["O", 0.0389, 0.1254, 0.4151], ["Ti", 0.6446, 0.2625, 0.7322], ["O", 0.3512, 0.4713, 0.4899], ["Ti", 0.7933, 0.6796, 0.4665], ["O", 0.7972, 0.2262, 0.5951], ["Ti", 0.3309, 0.0142, 0.3543], ["O", 0.4419, 0.8602, 0.6146], ["Y", 0.7269, 0.7436, 0.8578], ["Y", 0.7864, 0.4385, 0.593], ["O", 0.9799, 0.5104, 0.8659], ["Ti", 0.0214, 0.3978, 0.8292], ["Ti", 0.8525, 0.7629, 0.5938], ["Ti", 0.577, 0.7979, 0.6108], ["O", 0.2339, 0.2302, 0.642], ["Ti", 0.6371, 0.2391, 0.3365], ["O", 0.2366, 0.2027, 0.5029], ["O", 0.5002, 0.5788, 0.872], ["O", 0.6552, 0.0567, 0.4997], ["O", 0.1393, 0.0122, 0.7262], ["O", 0.7323, 0.9667, 0.5959], ["Ti", 0.5825, 0.1371, 0.4575], ["O", 0.8264, 0.6264, 0.8868], ["O", 0.356, 0.4643, 0.2808], ["Ti", 0.1611, 0.2933, 0.4567], ["O", 0.1773, 0.8985, 0.4166], ["O", 0.6983, 0.7116, 0.6415], ["O", 0.2119, 0.459, 0.8523], ["Y", 0.3978, 0.6952, 0.8401], ["O", 0.5023, 0.0618, 0.3127], ["O", 0.7374, 0.2508, 0.4059], ["O", 0.6852, 0.6814, 0.7634], ["O", 0.643, 0.4103, 0.3106], ["O", 0.1553, 0.8415, 0.5389], ["O", 0.6414, 0.7274, 0.3193], ["O", 0.9919, 0.4672, 0.6384], ["Ti", 0.9767, 0.5616, 0.7069], ["O", 0.3976, 0.6236, 0.3897], ["Y", 0.0464, 0.7513, 0.8484], ["O", 0.4441, 0.198, 0.7351], ["O", 0.436, 0.9528, 0.4151], ["O", 0.3444, 0.7136, 0.2912], ["O", 0.6938, 0.1274, 0.6996], ["O", 0.1913, 0.4559, 0.5822], ["O", 0.9681, 0.4674, 0.5303], ["Y", 0.9064, 0.8232, 0.7275], ["O", 0.4642, 0.3895, 0.58], ["Ti", 0.2826, 0.887, 0.4764], ["O", 0.0247, 0.7151, 0.7537], ["O", 0.9645, 0.0158, 0.306], ["O", 0.6024, 0.286, 0.6422], ["Y", 0.5094, 0.5027, 0.3493], ["O", 0.9872, 0.2149, 0.5122], ["Ti", 0.1281, 0.1669, 0.3439], ["O", 0.2071, 0.6771, 0.6738], ["Y", 0.5486, 0.0929, 0.587], ["O", 0.0426, 0.4634, 0.7516], ["O", 0.586, 0.8319, 0.6939], ["O", 0.2996, 0.7258, 0.4946], ["Ti", 0.8288, 0.8388, 0.3342], ["O", 0.8552, 0.8469, 0.5202], ["O", 0.6166, 0.8662, 0.8414], ["Ti", 0.2958, 0.017, 0.7613], ["O", 0.7897, 0.4475, 0.7209], ["O", 0.9099, 0.7322, 0.3174], ["Ti", 0.0905, 0.144, 0.7], ["O", 0.7781, 0.5982, 0.5396], ["Y", 0.1914, 0.4562, 0.6866], ["O", 0.2368, 0.7308, 0.8788], ["O", 0.4893, 0.2177, 0.3988], ["O", 0.8407, 0.8334, 0.4117], ["O", 0.2586, 0.1175, 0.3243], ["O", 0.1078, 0.4196, 0.4292], ["Ti", 0.4327, 0.6757, 0.4671], ["O", 0.3569, 0.0873, 0.6238], ["Ti", 0.8143, 0.0967, 0.6547], ["O", 0.2446, 0.9767, 0.8309], ["Y", 0.8173, 0.9988, 0.4654], ["O", 0.4794, 0.4413, 0.7004], ["Ti", 0.0522, 0.7404, 0.3609], ["O", 0.3829, 0.905, 0.7476], ["Ti", 0.9864, 0.3228, 0.5714], ["Ti", 0.548, 0.6245, 0.7107], ["Y", 0.2032, 0.5014, 0.3378], ["O", 0.9267, 0.647, 0.4343], ["Y", 0.4661, 0.3322, 0.4819], ["O", 0.6192, 0.5431, 0.4375], ["H", 0.7039, 0.0305, 0.2176], ["H", 0.2957, 0.7634, 0.28], ["H", 0.7227, 0.4702, 0.2865], ["H", 0.3838, 0.5286, 0.2485], ["H", 0.1733, 0.6404, 0.8967], ["H", 0.4519, 0.4902, 0.892], ["H", 0.8196, 0.5356, 0.8909], ["H", 0.2388, 0.3951, 0.8355]]}, "structure_after_r2scan": {"lattice_angstrom": [[10.97, 0.0, 0.0], [-5.485, 9.5, 0.0], [0.0, 0.0, 23.014]], "sites_fractional": [["W", 0.1449, 0.7161, 0.0779], ["S", 0.8112, 0.3833, 0.008], ["S", 0.81, 0.3825, 0.1448], ["W", 0.3105, 0.049, 0.0772], ["S", 0.9805, 0.7165, 0.0094], ["S", 0.9771, 0.7158, 0.1455], ["W", 0.1429, 0.2149, 0.0764], ["S", 0.8108, 0.8813, 0.0076], ["S", 0.8101, 0.8818, 0.1442], ["W", 0.3105, 0.5484, 0.0767], ["S", 0.977, 0.2158, 0.008], ["S", 0.9757, 0.2141, 0.1448], ["W", 0.4763, 0.8819, 0.0765], ["S", 0.1436, 0.5491, 0.0091], ["S", 0.1437, 0.5474, 0.1454], ["W", 0.4768, 0.382, 0.0765], ["S", 0.1442, 0.0486, 0.0085], ["S", 0.1433, 0.049, 0.1452], ["W", 0.6435, 0.7152, 0.0761], ["S", 0.3101, 0.3819, 0.0081], ["S", 0.3095, 0.3808, 0.1443], ["W", 0.8103, 0.0485, 0.0758], ["S", 0.4761, 0.7156, 0.0082], ["S", 0.4776, 0.7154, 0.1447], ["W", 0.6436, 0.217, 0.0759], ["S", 0.3098, 0.8825, 0.009], ["S", 0.3117, 0.8831, 0.1458], ["W", 0.8112, 0.5494, 0.0766], ["S", 0.4759, 0.2152, 0.0082], ["S", 0.4777, 0.2164, 0.145], ["W", 0.9776, 0.8821, 0.0767], ["S", 0.6438, 0.5482, 0.0084], ["S", 0.6437, 0.5492, 0.1447], ["W", 0.9764, 0.3817, 0.0767], ["S", 0.6429, 0.0489, 0.0079], ["S", 0.6436, 0.0506, 0.143], ["Ti", 0.4322, 0.2623, 0.6507], ["O", 0.6005, 0.8116, 0.4391], ["O", 0.4182, 0.5969, 0.6357], ["Y", 0.7472, 0.0491, 0.7877], ["Y", 0.168, 0.6497, 0.5735], ["O", 0.6882, 0.9602, 0.2631], ["O", 0.2167, 0.8435, 0.3092], ["O", 0.4121, 0.0558, 0.5002], ["O", 0.3884, 0.6261, 0.7428], ["O", 0.9167, 0.6471, 0.6377], ["O", 0.5261, 0.6705, 0.5388], ["Ti", 0.3965, 0.7797, 0.6924], ["O", 0.7822, 0.2413, 0.2883], ["O", 0.6522, 0.183, 0.7961], ["O", 0.8896, 0.0204, 0.7123], ["Ti", 0.8443, 0.115, 0.3037], ["O", 0.9879, 0.9177, 0.6193], ["O", 0.0119, 0.2216, 0.6403], ["O", 0.9334, 0.8493, 0.8129], ["O", 0.6425, 0.2795, 0.509], ["Y", 0.9346, 0.4386, 0.432], ["Y", 0.1839, 0.0352, 0.5669], ["O", 0.0452, 0.2599, 0.3072], ["O", 0.1677, 0.2748, 0.7425], ["Y", 0.5389, 0.8375, 0.3424], ["Ti", 0.3889, 0.4868, 0.5663], ["O", 0.7637, 0.0343, 0.37], ["O", 0.9179, 0.2119, 0.8328], ["O", 0.0587, 0.5671, 0.3521], ["O", 0.2729, 0.3192, 0.3793], ["O", 0.0413, 0.1104, 0.411], ["Ti", 0.6472, 0.2484, 0.7286], ["O", 0.3579, 0.4583, 0.4843], ["Ti", 0.8002, 0.672, 0.4605], ["O", 0.8055, 0.2187, 0.5902], ["Ti", 0.3346, 0.0095, 0.3465], ["O", 0.4452, 0.8507, 0.6087], ["Y", 0.7296, 0.7302, 0.85], ["Y", 0.7947, 0.4292, 0.588], ["O", 0.9857, 0.5088, 0.8607], ["Ti", 0.0291, 0.3964, 0.8249], ["Ti", 0.8524, 0.7484, 0.5884], ["Ti", 0.5802, 0.7892, 0.6054], ["O", 0.2399, 0.218, 0.6366], ["Ti", 0.638, 0.2405, 0.3285], ["O", 0.2431, 0.1913, 0.4977], ["O", 0.5048, 0.5843, 0.8766], ["O", 0.6641, 0.052, 0.4927], ["O", 0.1444, 0.9996, 0.7193], ["O", 0.7351, 0.9589, 0.5907], ["Ti", 0.5898, 0.1285, 0.4494], ["O", 0.8429, 0.6379, 0.8926], ["O", 0.3613, 0.4569, 0.2763], ["Ti", 0.1654, 0.2804, 0.4516], ["O", 0.1841, 0.8891, 0.4109], ["O", 0.6991, 0.7028, 0.6358], ["O", 0.2208, 0.4578, 0.8474], ["Y", 0.4026, 0.6938, 0.8367], ["O", 0.4998, 0.0675, 0.3029], ["O", 0.7378, 0.2581, 0.3992], ["O", 0.6908, 0.6672, 0.7571], ["O", 0.6514, 0.4135, 0.3026], ["O", 0.1684, 0.8324, 0.5333], ["O", 0.6454, 0.7078, 0.3162], ["O", 0.9999, 0.4615, 0.6338], ["Ti", 0.9801, 0.5508, 0.7031], ["O", 0.4035, 0.6097, 0.3842], ["Y", 0.0531, 0.7442, 0.8443], ["O", 0.4472, 0.1881, 0.7292], ["O", 0.4463, 0.9507, 0.4064], ["O", 0.3474, 0.7025, 0.2881], ["O", 0.7028, 0.1193, 0.6952], ["O", 0.1994, 0.4463, 0.5775], ["O", 0.9797, 0.4605, 0.526], ["Y", 0.914, 0.8107, 0.7203], ["O", 0.4722, 0.3813, 0.5754], ["Ti", 0.2921, 0.8789, 0.4693], ["O", 0.0344, 0.7063, 0.7494], ["O", 0.9457, 0.9991, 0.3003], ["O", 0.6114, 0.2783, 0.6384], ["Y", 0.5076, 0.4834, 0.3462], ["O", 0.9945, 0.2041, 0.5086], ["Ti", 0.1208, 0.1527, 0.3386], ["O", 0.214, 0.6691, 0.6683], ["Y", 0.5594, 0.0866, 0.5796], ["O", 0.0544, 0.4573, 0.747], ["O", 0.5905, 0.8232, 0.6888], ["O", 0.3101, 0.718, 0.4866], ["Ti", 0.8335, 0.8141, 0.3258], ["O", 0.8536, 0.8328, 0.514], ["O", 0.6247, 0.8567, 0.8349], ["Ti", 0.3001, 0.0075, 0.7562], ["O", 0.7968, 0.4306, 0.7222], ["O", 0.9171, 0.7119, 0.3088], ["Ti", 0.0984, 0.1357, 0.6952], ["O", 0.7925, 0.5903, 0.5339], ["Y", 0.1983, 0.4475, 0.6821], ["O", 0.2473, 0.732, 0.8805], ["O", 0.4883, 0.2154, 0.3913], ["O", 0.8483, 0.8242, 0.4034], ["O", 0.2475, 0.1005, 0.3172], ["O", 0.1106, 0.4062, 0.4253], ["Ti", 0.4412, 0.6637, 0.4607], ["O", 0.3677, 0.081, 0.6165], ["Ti", 0.8214, 0.0882, 0.65], ["O", 0.248, 0.9693, 0.8258], ["Y", 0.8229, 0.9886, 0.4613], ["O", 0.4803, 0.4324, 0.6944], ["Ti", 0.0613, 0.7306, 0.3556], ["O", 0.3853, 0.8937, 0.744], ["Ti", 0.9948, 0.3144, 0.5668], ["Ti", 0.552, 0.6163, 0.7054], ["Y", 0.2066, 0.4868, 0.3332], ["O", 0.9341, 0.6397, 0.4284], ["Y", 0.4737, 0.32, 0.4785], ["O", 0.6251, 0.5337, 0.4338], ["H", 0.6446, 0.9893, 0.2338], ["H", 0.2986, 0.7528, 0.2774], ["H", 0.7387, 0.483, 0.2845], ["H", 0.3952, 0.5298, 0.2471], ["H", 0.1892, 0.6455, 0.9019], ["H", 0.4499, 0.4925, 0.8934], ["H", 0.8298, 0.5464, 0.902], ["H", 0.2443, 0.3911, 0.8305]]}, "definitions": "The barrier for holes is the channel's valence edge less the insulator's, and that for electrons is the insulator's conduction edge less the channel's. By our own rule, the glass's valence edge passes over one filled level for every 20 anions, which in oxides usually puts it 0.2 to 0.7 eV under the highest, and with nitrogen can put it further. Its conduction edge passes over up to as many empty levels that are spread over fewer than ten atoms.", "run_times": ["r²SCAN and HSE06 on the channel in our DFT code, 2 runs (3 to 12 atoms): 22 to 28 s each on 16 vCPUs (AMD EPYC, Intel Xeon).", "melt, quench and vibrations of the glass with PET-MAD, 6 runs (98 atoms): 1,936 to 2,183 s each on 4 vCPUs (AMD EPYC).", "r²SCAN relaxation of the glass in our DFT code, 6 runs (98 atoms): 217 to 572 s each on 16 vCPUs (AMD EPYC, Intel Xeon).", "levels of the glass in our DFT code, once with HSE06 and twice with dielectric-dependent PBE0, 6 runs (98 atoms): 278 to 451 s each on 16 vCPUs (AMD EPYC).", "melt and quench of the film with PET-MAD, 16 runs (124 atoms): 1,839 to 3,782 s each on 4 vCPUs (AMD EPYC).", "relaxation of the sheet on the film with PET-MAD and D3, 16 runs (160 atoms): 332 to 733 s each on 4 vCPUs (AMD EPYC, Intel Xeon).", "r²SCAN+rVV10 relaxation of the stack in our DFT code, 16 runs (160 atoms): 65 to 120 s each on 16 vCPUs (AMD EPYC, Intel Xeon)."]}